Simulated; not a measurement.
{"formula": "Au2Sn", "space_group": "Pnma", "property": "plasma frequency and Fermi velocity", "method": {"name": "r²SCAN", "program": "The DFT code and BoltzTraP2 26.3.1", "known_error": "In our tests on 28 metals, its plasma frequencies missed the measured ones by 13% in the median and were mostly too high, most of all in the magnets Fe and FeSn, at 1.7 and 2.6 times the measured."}, "notes": ["BoltzTraP2 interpolated the bands from 7025 irreducible k-points. The sums over the Fermi surface are at 300 K, without spin–orbit coupling. The plasma frequency is Drude's, unscreened. All electrons are taken to have one mean free path λ, which isn't calculated. Correlations that make electrons heavier are left out."], "structure": {"cell": {"a": 5.593, "b": 3.806, "c": 11.725}, "sites": [["Au", "4c", 0.0583, 0.25, 0.23], ["Au", "4c", 0.2503, 0.25, 0.8898], ["Sn", "4c", 0.2407, 0.25, 0.5684]], "relaxed_in": "r²SCAN", "starting_structure": "a calculated one from the Alexandria database"}, "values": {"plasma_frequency_eV": 6.16, "rms_fermi_velocity_1e5_m_per_s": 9.17, "resistivity_times_mean_free_path_1e-16_ohm_m2": 12.7, "lowest_plasma_frequency_eV": 6.01, "highest_plasma_frequency_eV": 6.29, "resistivity_times_mean_free_path_along_best_axis_1e-16_ohm_m2": 12.4, "resistivity_times_mean_free_path_along_worst_axis_1e-16_ohm_m2": 12.9}, "ground_state": {"method": "r²SCAN", "program": "dft", "energy_above_hull_meV_per_atom": 19, "magnetic_order": "none"}, "notes_on_the_results": {"notes": ["The plasma frequency is 6.29 eV along b, 6.18 along c and 6.01 along a, with a root mean square of 6.16. On their own k-mesh, these sums have 0.36 states per eV and atom at the Fermi level.", "The resistivity times λ is 12.4 × 10⁻¹⁶ Ω m² along b, 12.8 along c and 12.9 along a, with a harmonic mean of 12.7."]}, "run_times": {"this_property": ["r²SCAN single point with band energies, 22 runs (12 atoms, 180 k-points): from 16 s (bands at 64 k-points) to 77 s (bands at 320 k-points) on 16 vCPUs, summing to 16 min.", "BoltzTraP2, band interpolation and Boltzmann transport, 5 runs (12 atoms, 8 bands): from 9 s (64 irreducible k-points) to 45 s (2,520 irreducible k-points) on 4 vCPUs (AMD EPYC), summing to 93 s.", "BoltzTraP2, band interpolation and Boltzmann transport (12 atoms, 8 bands, 7,025 irreducible k-points): 2.7 min on 32 vCPUs (Intel Xeon).", "Together these used 5.7 vCPU-hours."]}}